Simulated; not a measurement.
{"material": "VIr₃ on SiGe(110)", "family": "metallic compounds on silicon and germanium", "design": {"semiconductor": "SiGe", "face": "(110)", "contact": "VIr3"}, "name": "VIr₃ on SiGe(110)", "semiconductor": "SiGe", "semiconductor_face": "(110)", "contact": "VIr3", "contact_structure": "relaxed from COD 1538096", "contact_space_group": "Pm-3m", "spin": "none, so any magnetic order is left out", "terminating_element": null, "segregated_element": null, "method": "Periodic cells of alternating semiconductor and contact, each with two interfaces and its own orientation of the contact, which takes the strain. The learned potential PET-MAD chose each cell's endings and arrangement. Our DFT code then relaxed all but the semiconductor's middle in r²SCAN (PAW, 480 eV). A barrier joins r²SCAN's Fermi level to the bulk's HSE06 band edges through the electrostatic potential in that middle, with spin–orbit coupling in the valence edge. It and the interface energy are means of the cell's two interfaces. The interface energy is against the bulk semiconductor and the strained contact, whose strain energy is the learned potential's, at the chemical potentials given, and against the pure element for any added atoms. A relaxation has settled once its forces are under 0.12 eV/Å and the next step promises under 0.03 eV, or once they are under 0.35 eV/Å and two steps have gained under 0.03 eV.", "check_against_measurements": {"summary": "This method failed its comparison with measurements on such contacts. Against published barriers of 12 compound contacts on Si and Ge, half of them sputtered nitrides and most with one reading, it was 0.30 eV off (root mean square). The difference between two contacts was 0.36 eV off, which is worse than the 0.26 eV of predicting none, and had the right sign in only 7 of 18 pairs that differ by 0.2 eV or more. Three of the nitrides, including the worst miss, had an amorphous layer at the interface, which the calculation lacks, but it fails without them too. SiGe and interface energies are unchecked. So these values are this method's, and aren't known to be a real contact's.", "properties": {}}, "notes": ["every interface is clean and at 0 K; the search lets the outer 3 to 4 Å of each crystal mix, which for a reactive metal can take up most or all of the contact, as that may be only 11 Å thick", "the search is short and can miss the lowest arrangement, and the barriers have no image lowering or band bending", "the k-mesh is shifted to leave out the zone's centre, so states at a band's very edge aren't sampled; a negative barrier means that the Fermi level lies in the band, and its size is rough", "VASP supplied the band edges' small steps from the k-mesh to the true extrema, and the spin–orbit shift", "SiGe is an ordered crystal, which stands for the alloy with equal parts"], "caution": "Some of these results are doubtful; see the notes after them.", "electron_barrier_eV": 0.8, "hole_barrier_eV": 0.24, "hse06_band_gap_eV": 1.03, "interface_energy_J_per_m2": 0.22, "values_are": "means over the cells", "cells_without_a_result": 0, "barrier_standard_error_eV": 0.13, "barrier_standard_error_is": "from these cells' scatter", "chemical_potentials_against_the_elements_eV": {"Si": 0.01, "Ge": 0.01, "V": -1.08, "Ir": -0.35}, "cells": [{"contact_face": "(110)", "contact_strains_percent": [2.9, 2.9], "area_angstrom2": 43.5, "formula": "Ge26Ir32Si26V8", "electron_barrier_eV": 0.93, "hole_barrier_eV": 0.1, "interface_energy_J_per_m2": 0.11, "rough_electron_barriers_at_the_semiconductors_upper_and_lower_faces_from_the_field_in_its_middle_eV": [1.0, 0.86], "k_mesh": [4, 4, 1], "largest_force_eV_per_angstrom": 0.058, "relaxation_settled": true, "thickest_mixed_layer_angstrom": 0.7, "contact_atoms": 40, "contact_atoms_over_3.6_angstrom_from_the_semiconductors": 20, "structure_from_the_learned_potential": {"lattice_angstrom": [[3.921, 5.545, 0.0], [-3.921, 5.545, 0.0], [1.948, -1.415, 38.29]], "species": ["Ir", "Ir", "V", "V", "Ir", "Ir", "Ir", "Ir", "Si", "Si", "Ir", "Ir", "Ge", "Ge", "Ge", "Ge", "Si", "Si", "Si", "Si", "Ge", "Ge", "Si", "Si", "Ge", "Ge", "Si", "Si", "Ge", "Ge", "Si", "Si", "Ge", "Ge", "Si", "Si", "Ge", "Ge", "Si", "Si", "Ge", "Ge", "Si", "Si", "Ge", "Ge", "Si", "Si", "Ge", "Ge", "Si", "Si", "Ge", "Ge", "Ge", "Ge", "Si", "Si", "Ge", "Ge", "Ir", "Ir", "Si", "Si", "Ir", "Ir", "Ir", "Ir", "V", "V", "Ir", "Ir", "Ir", "Ir", "Ir", "Ir", "V", "V", "Ir", "Ir", "Ir", "Ir", "Ir", "Ir", "V", "V", "Ir", "Ir", "Ir", "Ir", "Ir", "Ir"], "cartesian_positions_angstrom": [[1.964, 5.536, -15.262], [-1.956, 5.536, -15.262], [-1.949, 8.383, -15.116], [1.972, 8.383, -15.115], [0.008, 7.062, -13.873], [0.008, 1.518, -13.873], [0.004, 9.78, -13.7], [0.004, 4.236, -13.7], [1.97, 5.864, -12.943], [-1.951, 5.863, -12.943], [1.965, 8.201, -12.277], [-1.955, 8.2, -12.277], [0.006, 9.294, -11.282], [0.006, 3.749, -11.282], [-1.955, 6.975, -10.021], [1.966, 6.975, -10.021], [0.004, 11.11, -9.718], [0.004, 5.565, -9.718], [-1.955, 8.306, -7.932], [1.965, 8.306, -7.931], [0.006, 9.71, -7.794], [0.007, 4.166, -7.794], [-3.918, 5.558, -5.859], [0.002, 5.557, -5.859], [-1.956, 6.949, -5.919], [1.964, 6.949, -5.919], [-1.96, 8.317, -3.921], [-1.96, 2.772, -3.921], [0.0, 9.703, -3.921], [0.0, 4.158, -3.921], [0.0, 0.0, -1.96], [0.0, 5.545, -1.96], [-1.96, 6.931, -1.96], [1.96, 6.931, -1.96], [-1.96, 8.317, 0.0], [-1.96, 2.772, 0.0], [0.0, 9.703, 0.0], [0.0, 4.158, 0.0], [-3.921, 5.545, 1.96], [0.0, 5.545, 1.96], [-1.96, 6.931, 1.96], [1.96, 6.931, 1.96], [1.96, 2.772, 3.921], [-1.96, 2.772, 3.921], [0.0, 9.703, 3.921], [0.0, 4.158, 3.921], [-3.924, 5.52, 5.929], [-0.003, 5.521, 5.928], [-1.962, 6.916, 5.855], [1.959, 6.917, 5.855], [1.954, 2.769, 7.794], [-1.967, 2.769, 7.794], [-0.005, 4.174, 7.94], [-0.005, 9.719, 7.94], [-1.966, 6.879, 9.669], [1.955, 6.879, 9.669], [-0.006, 5.483, 10.07], [-0.006, -0.062, 10.07], [1.954, 3.22, 11.232], [-1.966, 3.22, 11.232], [-0.005, 4.33, 12.195], [-0.005, 9.874, 12.194], [-0.003, 1.096, 12.903], [-0.003, 6.641, 12.903], [1.953, 2.709, 13.643], [-1.968, 2.709, 13.643], [-1.966, 5.432, 13.836], [1.955, 5.432, 13.836], [-0.003, 9.642, 15.09], [-0.003, 4.098, 15.09], [-0.008, 1.431, 15.219], [-0.008, 6.975, 15.219], [1.951, 2.792, 16.441], [-1.97, 2.792, 16.441], [1.952, 5.557, 16.459], [-1.968, 5.557, 16.459], [0.0, 1.331, 17.828], [0.0, 6.875, 17.827], [-0.008, 4.176, 17.791], [-0.008, 9.72, 17.791], [-1.97, 5.549, 19.127], [1.95, 5.549, 19.127], [1.95, 2.775, 19.122], [-1.97, 2.775, 19.122], [-0.0, 9.686, 20.423], [-0.0, 4.142, 20.423], [-0.009, 1.389, 20.458], [-0.009, 6.934, 20.458], [-1.97, 2.764, 21.802], [1.95, 2.764, 21.802], [-1.971, 5.542, 21.794], [1.95, 5.542, 21.794]]}, "structure_relaxed_in_r2scan": {"lattice_angstrom": [[3.921, 5.545, 0.0], [-3.921, 5.545, 0.0], [1.945, -1.427, 38.267]], "species": ["Ir", "Ir", "V", "V", "Ir", "Ir", "Ir", "Ir", "Si", "Si", "Ir", "Ir", "Ge", "Ge", "Ge", "Ge", "Si", "Si", "Si", "Si", "Ge", "Ge", "Si", "Si", "Ge", "Ge", "Si", "Si", "Ge", "Ge", "Si", "Si", "Ge", "Ge", "Si", "Si", "Ge", "Ge", "Si", "Si", "Ge", "Ge", "Si", "Si", "Ge", "Ge", "Si", "Si", "Ge", "Ge", "Si", "Si", "Ge", "Ge", "Ge", "Ge", "Si", "Si", "Ge", "Ge", "Ir", "Ir", "Si", "Si", "Ir", "Ir", "Ir", "Ir", "V", "V", "Ir", "Ir", "Ir", "Ir", "Ir", "Ir", "V", "V", "Ir", "Ir", "Ir", "Ir", "Ir", "Ir", "V", "V", "Ir", "Ir", "Ir", "Ir", "Ir", "Ir"], "cartesian_positions_angstrom": [[1.967, 5.535, -15.251], [-1.954, 5.535, -15.251], [-1.95, 8.422, -15.117], [1.971, 8.422, -15.117], [0.008, 7.036, -13.862], [0.008, 1.491, -13.862], [0.006, 9.769, -13.699], [0.006, 4.224, -13.699], [1.969, 5.882, -12.943], [-1.951, 5.881, -12.943], [1.968, 8.208, -12.291], [-1.953, 8.208, -12.291], [0.008, 9.278, -11.281], [0.008, 3.733, -11.281], [-1.954, 6.989, -9.982], [1.967, 6.989, -9.982], [0.006, 11.113, -9.726], [0.006, 5.569, -9.726], [-1.955, 8.316, -7.902], [1.965, 8.316, -7.902], [0.005, 9.715, -7.785], [0.005, 4.17, -7.785], [-3.918, 5.555, -5.85], [0.002, 5.555, -5.85], [-1.958, 6.946, -5.911], [1.963, 6.946, -5.911], [-1.96, 8.317, -3.921], [-1.96, 2.772, -3.921], [0.0, 9.703, -3.921], [0.0, 4.158, -3.921], [0.0, 0.0, -1.96], [0.0, 5.545, -1.96], [-1.96, 6.931, -1.96], [1.96, 6.931, -1.96], [-1.96, 8.317, 0.0], [-1.96, 2.772, 0.0], [0.0, 9.703, 0.0], [0.0, 4.158, 0.0], [-3.921, 5.545, 1.96], [0.0, 5.545, 1.96], [-1.96, 6.931, 1.96], [1.96, 6.931, 1.96], [1.96, 2.772, 3.921], [-1.96, 2.772, 3.921], [0.0, 9.703, 3.921], [0.0, 4.158, 3.921], [-3.923, 5.526, 5.917], [-0.002, 5.526, 5.917], [-1.962, 6.918, 5.845], [1.958, 6.918, 5.845], [1.957, 2.753, 7.783], [-1.964, 2.753, 7.782], [-0.004, 4.158, 7.918], [-0.004, 9.703, 7.917], [-1.965, 6.862, 9.682], [1.955, 6.862, 9.682], [-0.005, 5.453, 10.036], [-0.005, -0.091, 10.036], [1.954, 3.24, 11.24], [-1.967, 3.24, 11.24], [-0.006, 4.338, 12.216], [-0.006, 9.882, 12.216], [-0.006, 1.094, 12.912], [-0.006, 6.639, 12.912], [1.952, 2.736, 13.653], [-1.968, 2.736, 13.653], [-1.966, 5.473, 13.831], [1.954, 5.473, 13.831], [-0.004, 9.626, 15.102], [-0.004, 4.081, 15.102], [-0.008, 1.436, 15.218], [-0.008, 6.981, 15.218], [1.952, 2.791, 16.46], [-1.969, 2.791, 16.46], [1.952, 5.551, 16.454], [-1.969, 5.551, 16.454], [-0.002, 1.344, 17.834], [-0.002, 6.889, 17.834], [-0.008, 4.178, 17.78], [-0.008, 9.723, 17.78], [-1.969, 5.55, 19.114], [1.952, 5.55, 19.114], [1.951, 2.777, 19.116], [-1.97, 2.777, 19.116], [-0.002, 9.701, 20.405], [-0.002, 4.156, 20.405], [-0.008, 1.381, 20.45], [-0.008, 6.926, 20.45], [-1.969, 2.762, 21.77], [1.952, 2.762, 21.77], [-1.969, 5.542, 21.779], [1.951, 5.542, 21.779]]}}, {"contact_face": "(100)", "contact_strains_percent": [2.9, -3.0], "area_angstrom2": 87.0, "formula": "Ge60Ir67Si63V18", "electron_barrier_eV": 0.66, "hole_barrier_eV": 0.37, "interface_energy_J_per_m2": 0.34, "rough_electron_barriers_at_the_semiconductors_upper_and_lower_faces_from_the_field_in_its_middle_eV": [0.73, 0.6], "k_mesh": [4, 2, 1], "largest_force_eV_per_angstrom": 0.079, "relaxation_settled": true, "thickest_mixed_layer_angstrom": 2.3, "contact_atoms": 85, "contact_atoms_over_3.6_angstrom_from_the_semiconductors": 46, "structure_from_the_learned_potential": {"lattice_angstrom": [[7.841, 0.0, 0.0], [0.0, 11.089, 0.0], [1.792, -4.03, 42.756]], "species": ["V", "V", "Ir", "Ir", "Ir", "Ir", "Ir", "Ir", "V", "V", "V", "V", "Si", "Ir", "Ir", "Ir", "Ir", "Ir", "Ir", "Ir", "Ir", "Ir", "Ir", "Ir", "Si", "Si", "Si", "Si", "Ge", "Ge", "Si", "Ir", "Ge", "Ge", "Ge", "Si", "Ge", "Ge", "Si", "Si", "Ge", "Si", "Ge", "Si", "Si", "Ge", "Si", "Ge", "Ge", "Si", "Si", "Ge", "Si", "Ge", "Si", "Si", "Ge", "Ge", "Si", "Si", "Si", "Si", "Ge", "Ge", "Ge", "Ge", "Si", "Si", "Si", "Si", "Ge", "Ge", "Ge", "Ge", "Si", "Si", "Si", "Si", "Ge", "Ge", "Ge", "Ge", "Si", "Si", "Si", "Si", "Ge", "Ge", "Ge", "Ge", "Si", "Si", "Si", "Si", "Ge", "Ge", "Ge", "Ge", "Si", "Si", "Si", "Si", "Ge", "Ge", "Ge", "Ge", "Si", "Si", "Si", "Si", "Ge", "Ge", "Ge", "Ge", "Si", "Si", "Ge", "Ge", "Ge", "Si", "Si", "Ge", "Ge", "Ge", "Si", "Si", "Ge", "Ge", "Si", "Si", "Si", "Si", "Ge", "Ge", "Si", "Ge", "Ge", "Ir", "Ge", "Ge", "Si", "Ge", "Ge", "Si", "Si", "Si", "Si", "Si", "Ir", "Ir", "Ir", "Ir", "Ir", "Ir", "Ir", "Ir", "Ir", "Ir", "Ir", "Ir", "V", "V", "Ir", "Ir", "V", "V", "Ir", "Ir", "V", "V", "Ir", "Ir", "Ir", "Ir", "Ir", "Ir", "Ir", "Ir", "Ir", "Ir", "Ir", "Ir", "Ir", "Ir", "V", "V", "V", "V", "V", "V", "Ir", "Ir", "Ir", "Ir", "Ir", "Ir", "Ir", "Ir", "Ir", "Ir", "Ir", "Ir", "Ir", "Ir", "Ir", "Ir", "Ir", "Ir"], "cartesian_positions_angstrom": [[6.038, 4.943, -17.802], [1.931, 4.97, -17.725], [4.026, 3.074, -17.628], [3.989, 6.77, -17.58], [7.851, 3.09, -17.576], [7.918, 6.794, -17.559], [7.878, 10.528, -17.502], [4.015, 10.509, -17.498], [2.047, 1.18, -17.591], [2.037, 8.667, -17.553], [5.934, 1.28, -17.502], [5.946, 8.634, -17.46], [3.957, 4.883, -16.068], [2.053, 3.121, -15.911], [5.88, 3.346, -15.684], [2.076, 6.779, -15.713], [5.921, 6.618, -15.707], [8.004, 4.933, -15.663], [2.014, 10.498, -15.639], [7.894, 8.586, -15.591], [3.98, 8.62, -15.571], [3.992, 1.331, -15.543], [7.889, 1.359, -15.506], [5.957, 10.51, -15.456], [5.907, 8.408, -14.185], [0.154, 10.49, -14.116], [3.895, 10.521, -14.097], [2.035, 4.717, -14.213], [5.913, 1.612, -13.948], [2.018, 1.631, -13.96], [6.552, 4.799, -13.797], [4.248, 5.395, -13.823], [0.298, 6.861, -13.77], [3.107, 7.473, -13.55], [7.691, 3.997, -11.779], [5.922, 8.53, -11.825], [3.939, 4.044, -11.791], [0.093, 9.841, -11.779], [1.915, 2.728, -11.787], [5.812, 2.517, -11.669], [3.973, 9.938, -11.702], [2.066, 8.467, -11.653], [5.877, 6.948, -9.958], [7.818, 5.531, -9.917], [3.945, 5.502, -9.874], [1.982, 6.886, -9.854], [0.054, 11.102, -9.762], [1.952, 1.445, -9.759], [5.905, 1.316, -9.656], [3.902, 0.075, -9.701], [5.88, 8.289, -7.92], [0.001, 4.222, -7.872], [1.957, 8.246, -7.856], [3.945, 4.192, -7.847], [1.96, 2.839, -7.824], [5.904, 2.811, -7.8], [3.901, 9.657, -7.841], [7.86, 9.656, -7.85], [0.006, -0.014, -5.895], [-0.005, 5.558, -5.88], [3.918, -0.011, -5.892], [3.932, 5.552, -5.876], [5.883, 6.948, -5.906], [5.888, 1.378, -5.874], [1.965, 6.917, -5.867], [1.961, 1.393, -5.892], [1.96, 2.772, -3.921], [1.96, 8.317, -3.921], [5.881, 2.772, -3.921], [5.881, 8.317, -3.921], [0.0, 9.703, -3.921], [0.0, 4.158, -3.921], [3.921, 9.703, -3.921], [3.921, 4.158, -3.921], [3.921, 5.545, -1.96], [3.921, 0.0, -1.96], [0.0, 5.545, -1.96], [0.0, 0.0, -1.96], [1.96, 1.386, -1.96], [1.96, 6.931, -1.96], [5.881, 1.386, -1.96], [5.881, 6.931, -1.96], [5.881, 8.317, 0.0], [5.881, 2.772, 0.0], [1.96, 8.317, 0.0], [1.96, 2.772, 0.0], [3.921, 4.158, 0.0], [3.921, 9.703, 0.0], [0.0, 4.158, 0.0], [0.0, 9.703, 0.0], [0.0, 0.0, 1.96], [0.0, 5.545, 1.96], [3.921, 0.0, 1.96], [3.921, 5.545, 1.96], [5.881, 6.931, 1.96], [5.881, 1.386, 1.96], [1.96, 6.931, 1.96], [1.96, 1.386, 1.96], [1.96, 2.772, 3.921], [1.96, 8.317, 3.921], [5.881, 2.772, 3.921], [5.881, 8.317, 3.921], [0.0, 9.703, 3.921], [0.0, 4.158, 3.921], [3.921, 9.703, 3.921], [3.921, 4.158, 3.921], [3.919, 5.526, 5.892], [3.908, 0.001, 5.915], [-0.004, 5.535, 5.894], [0.003, -0.008, 5.902], [1.952, 1.395, 5.888], [1.963, 6.92, 5.868], [5.883, 1.376, 5.877], [5.876, 6.925, 5.863], [5.851, 8.373, 7.768], [1.981, 8.323, 7.807], [3.924, 4.11, 7.848], [7.824, 4.161, 7.88], [0.013, 9.696, 7.88], [5.887, 2.73, 7.856], [1.94, 2.749, 7.879], [3.901, 9.758, 7.925], [5.818, 6.992, 9.691], [1.987, 6.887, 9.712], [3.945, 5.528, 9.784], [7.784, 5.642, 9.8], [5.867, 1.272, 9.766], [1.977, 1.32, 9.827], [0.012, 11.033, 9.902], [3.912, 10.963, 10.073], [5.651, 8.552, 11.48], [1.921, 2.922, 11.604], [2.155, 8.335, 11.659], [7.751, 4.241, 11.712], [5.954, 2.61, 11.714], [4.008, 4.13, 11.735], [7.828, 9.574, 11.88], [3.917, 9.962, 12.22], [4.361, 1.261, 13.364], [5.042, 7.388, 13.492], [7.021, 1.475, 13.654], [2.016, 6.711, 13.724], [1.836, 2.509, 13.939], [2.32, 10.192, 13.999], [5.415, 10.101, 14.05], [4.0, 4.62, 14.105], [7.594, 4.685, 14.105], [7.679, 8.085, 14.117], [7.788, 10.387, 14.289], [1.879, 4.662, 15.258], [3.833, 6.607, 15.502], [3.815, 2.688, 15.546], [5.765, 0.874, 15.583], [7.731, 2.733, 15.578], [1.744, 8.422, 15.627], [5.771, 4.615, 15.623], [5.884, 8.382, 15.647], [1.839, 0.815, 15.694], [7.741, 6.432, 15.777], [3.822, 10.106, 15.933], [7.749, 0.808, 17.444], [3.825, 4.617, 17.459], [1.873, 2.83, 17.448], [1.926, 6.439, 17.472], [3.782, 0.938, 17.529], [7.75, 8.395, 17.55], [5.772, 2.746, 17.489], [5.752, 6.464, 17.516], [7.738, 4.574, 17.575], [3.819, 8.254, 17.602], [5.872, 10.18, 17.566], [1.802, 10.136, 17.615], [3.826, 2.801, 19.434], [3.827, 10.158, 19.445], [3.828, 6.422, 19.47], [7.745, 2.739, 19.404], [7.746, 10.16, 19.511], [7.746, 6.483, 19.411], [5.779, 0.93, 19.474], [5.773, 8.3, 19.458], [5.809, 4.611, 19.406], [1.875, 0.952, 19.435], [1.882, 8.274, 19.463], [1.843, 4.617, 19.418], [3.85, 0.922, 21.296], [3.815, 8.298, 21.346], [3.81, 4.612, 21.386], [7.703, 0.932, 21.341], [7.753, 8.272, 21.364], [7.758, 4.622, 21.312], [5.787, 2.803, 21.348], [5.755, 10.144, 21.359], [5.79, 6.435, 21.362], [1.858, 2.792, 21.349], [1.889, 10.16, 21.338], [1.852, 6.436, 21.373], [3.827, 2.775, 23.239], [3.817, 10.149, 23.262], [3.825, 6.466, 23.282], [7.749, 2.807, 23.258], [7.748, 10.137, 23.213], [7.743, 6.453, 23.305], [5.795, 0.922, 23.233], [5.788, 8.289, 23.258], [5.775, 4.626, 23.308], [1.867, 0.922, 23.246], [1.858, 8.304, 23.27], [1.876, 4.628, 23.318]]}, "structure_relaxed_in_r2scan": {"lattice_angstrom": [[7.841, 0.0, 0.0], [0.0, 11.089, 0.0], [1.793, -4.004, 42.755]], "species": ["V", "V", "Ir", "Ir", "Ir", "Ir", "Ir", "Ir", "V", "V", "V", "V", "Si", "Ir", "Ir", "Ir", "Ir", "Ir", "Ir", "Ir", "Ir", "Ir", "Ir", "Ir", "Si", "Si", "Si", "Si", "Ge", "Ge", "Si", "Ir", "Ge", "Ge", "Ge", "Si", "Ge", "Ge", "Si", "Si", "Ge", "Si", "Ge", "Si", "Si", "Ge", "Si", "Ge", "Ge", "Si", "Si", "Ge", "Si", "Ge", "Si", "Si", "Ge", "Ge", "Si", "Si", "Si", "Si", "Ge", "Ge", "Ge", "Ge", "Si", "Si", "Si", "Si", "Ge", "Ge", "Ge", "Ge", "Si", "Si", "Si", "Si", "Ge", "Ge", "Ge", "Ge", "Si", "Si", "Si", "Si", "Ge", "Ge", "Ge", "Ge", "Si", "Si", "Si", "Si", "Ge", "Ge", "Ge", "Ge", "Si", "Si", "Si", "Si", "Ge", "Ge", "Ge", "Ge", "Si", "Si", "Si", "Si", "Ge", "Ge", "Ge", "Ge", "Si", "Si", "Ge", "Ge", "Ge", "Si", "Si", "Ge", "Ge", "Ge", "Si", "Si", "Ge", "Ge", "Si", "Si", "Si", "Si", "Ge", "Ge", "Si", "Ge", "Ge", "Ir", "Ge", "Ge", "Si", "Ge", "Ge", "Si", "Si", "Si", "Si", "Si", "Ir", "Ir", "Ir", "Ir", "Ir", "Ir", "Ir", "Ir", "Ir", "Ir", "Ir", "Ir", "V", "V", "Ir", "Ir", "V", "V", "Ir", "Ir", "V", "V", "Ir", "Ir", "Ir", "Ir", "Ir", "Ir", "Ir", "Ir", "Ir", "Ir", "Ir", "Ir", "Ir", "Ir", "V", "V", "V", "V", "V", "V", "Ir", "Ir", "Ir", "Ir", "Ir", "Ir", "Ir", "Ir", "Ir", "Ir", "Ir", "Ir", "Ir", "Ir", "Ir", "Ir", "Ir", "Ir"], "cartesian_positions_angstrom": [[6.058, 4.94, -17.766], [1.936, 4.984, -17.698], [4.027, 3.069, -17.625], [3.989, 6.778, -17.59], [7.84, 3.087, -17.584], [7.916, 6.798, -17.571], [7.868, 10.53, -17.523], [4.024, 10.508, -17.509], [2.053, 1.196, -17.607], [2.035, 8.669, -17.545], [5.934, 1.3, -17.5], [5.93, 8.637, -17.459], [4.021, 4.882, -16.067], [2.017, 3.104, -15.918], [5.906, 3.308, -15.672], [2.039, 6.816, -15.722], [5.927, 6.659, -15.732], [7.988, 4.954, -15.679], [2.01, 10.487, -15.71], [7.874, 8.615, -15.623], [3.98, 8.624, -15.57], [3.963, 1.314, -15.538], [7.912, 1.328, -15.493], [5.941, 10.519, -15.422], [5.907, 8.422, -14.168], [0.182, 10.477, -14.116], [3.858, 10.518, -14.091], [2.149, 4.735, -14.338], [5.914, 1.592, -13.941], [2.016, 1.707, -13.939], [6.588, 4.754, -13.779], [4.305, 5.419, -13.811], [0.272, 6.885, -13.82], [3.097, 7.46, -13.544], [7.651, 3.965, -11.75], [5.931, 8.538, -11.812], [3.947, 4.07, -11.784], [0.118, 9.838, -11.778], [1.923, 2.746, -11.753], [5.784, 2.478, -11.653], [3.971, 9.948, -11.707], [2.083, 8.447, -11.637], [5.872, 6.957, -9.943], [7.8, 5.523, -9.903], [3.948, 5.505, -9.853], [1.974, 6.868, -9.842], [0.052, 11.105, -9.755], [1.948, 1.448, -9.743], [5.888, 1.298, -9.64], [3.888, 0.064, -9.686], [5.876, 8.297, -7.911], [-0.003, 4.22, -7.862], [1.947, 8.238, -7.848], [3.947, 4.191, -7.839], [1.96, 2.843, -7.817], [5.905, 2.806, -7.799], [3.886, 9.647, -7.836], [7.856, 9.656, -7.85], [0.006, -0.014, -5.896], [-0.009, 5.557, -5.876], [3.916, -0.012, -5.894], [3.932, 5.553, -5.871], [5.88, 6.95, -5.902], [5.886, 1.378, -5.875], [1.96, 6.913, -5.863], [1.959, 1.394, -5.891], [1.96, 2.772, -3.921], [1.96, 8.317, -3.921], [5.881, 2.772, -3.921], [5.881, 8.317, -3.921], [0.0, 9.703, -3.921], [0.0, 4.158, -3.921], [3.921, 9.703, -3.921], [3.921, 4.158, -3.921], [3.921, 5.545, -1.96], [3.921, 0.0, -1.96], [0.0, 5.545, -1.96], [0.0, 0.0, -1.96], [1.96, 1.386, -1.96], [1.96, 6.931, -1.96], [5.881, 1.386, -1.96], [5.881, 6.931, -1.96], [5.881, 8.317, 0.0], [5.881, 2.772, 0.0], [1.96, 8.317, 0.0], [1.96, 2.772, 0.0], [3.921, 4.158, 0.0], [3.921, 9.703, 0.0], [0.0, 4.158, 0.0], [0.0, 9.703, 0.0], [0.0, 0.0, 1.96], [0.0, 5.545, 1.96], [3.921, 0.0, 1.96], [3.921, 5.545, 1.96], [5.881, 6.931, 1.96], [5.881, 1.386, 1.96], [1.96, 6.931, 1.96], [1.96, 1.386, 1.96], [1.96, 2.772, 3.921], [1.96, 8.317, 3.921], [5.881, 2.772, 3.921], [5.881, 8.317, 3.921], [0.0, 9.703, 3.921], [0.0, 4.158, 3.921], [3.921, 9.703, 3.921], [3.921, 4.158, 3.921], [3.918, 5.518, 5.891], [3.907, 0.003, 5.903], [-0.007, 5.536, 5.887], [0.002, -0.017, 5.904], [1.945, 1.39, 5.887], [1.961, 6.91, 5.86], [5.885, 1.371, 5.874], [5.872, 6.921, 5.871], [5.844, 8.353, 7.789], [1.981, 8.303, 7.799], [3.918, 4.083, 7.834], [7.821, 4.166, 7.868], [0.008, 9.669, 7.877], [5.895, 2.724, 7.847], [1.924, 2.737, 7.88], [3.897, 9.744, 7.897], [5.804, 7.007, 9.746], [1.994, 6.883, 9.721], [3.953, 5.518, 9.741], [7.777, 5.658, 9.776], [5.862, 1.26, 9.756], [1.967, 1.283, 9.828], [-0.007, 11.004, 9.894], [3.914, 10.954, 10.005], [5.559, 8.476, 11.62], [1.92, 2.9, 11.596], [2.158, 8.396, 11.618], [7.759, 4.239, 11.675], [5.968, 2.599, 11.711], [4.008, 4.119, 11.69], [7.764, 9.523, 11.903], [3.898, 10.027, 12.192], [4.341, 1.252, 13.386], [5.474, 6.881, 13.712], [7.021, 1.494, 13.67], [2.146, 6.807, 13.739], [1.85, 2.518, 13.947], [2.348, 10.245, 14.03], [5.343, 10.07, 14.068], [3.966, 4.586, 14.045], [7.641, 4.694, 14.047], [7.759, 8.114, 14.127], [7.768, 10.393, 14.352], [1.884, 4.7, 15.218], [3.825, 6.603, 15.607], [3.818, 2.746, 15.576], [5.757, 0.891, 15.575], [7.745, 2.772, 15.56], [1.795, 8.451, 15.622], [5.786, 4.689, 15.489], [5.868, 8.421, 15.657], [1.853, 0.853, 15.704], [7.765, 6.476, 15.772], [3.826, 10.151, 15.967], [7.754, 0.868, 17.424], [3.828, 4.656, 17.453], [1.876, 2.858, 17.454], [1.905, 6.474, 17.496], [3.77, 0.971, 17.534], [7.743, 8.447, 17.516], [5.788, 2.803, 17.466], [5.771, 6.479, 17.508], [7.723, 4.592, 17.594], [3.82, 8.274, 17.58], [5.891, 10.224, 17.58], [1.806, 10.166, 17.633], [3.824, 2.837, 19.444], [3.826, 10.186, 19.47], [3.826, 6.445, 19.487], [7.746, 2.768, 19.392], [7.743, 10.193, 19.5], [7.744, 6.504, 19.409], [5.768, 0.966, 19.479], [5.77, 8.328, 19.44], [5.809, 4.634, 19.386], [1.883, 0.98, 19.44], [1.88, 8.305, 19.468], [1.833, 4.643, 19.412], [3.859, 0.968, 21.285], [3.807, 8.315, 21.334], [3.801, 4.642, 21.399], [7.699, 0.954, 21.339], [7.764, 8.314, 21.351], [7.761, 4.66, 21.342], [5.789, 2.831, 21.349], [5.762, 10.17, 21.356], [5.792, 6.472, 21.355], [1.858, 2.816, 21.344], [1.885, 10.195, 21.34], [1.852, 6.469, 21.367], [3.829, 2.799, 23.24], [3.824, 10.188, 23.252], [3.821, 6.489, 23.278], [7.739, 2.832, 23.258], [7.741, 10.168, 23.228], [7.744, 6.48, 23.276], [5.8, 0.948, 23.255], [5.791, 8.313, 23.258], [5.777, 4.659, 23.286], [1.866, 0.946, 23.269], [1.856, 8.335, 23.264], [1.871, 4.652, 23.296]]}}], "notes_on_the_results": {"notes": ["the chemical potentials given are in the middle of the range that the two crystals allow; the search could add or remove atoms at those, as if from a reservoir, and the interface energy includes what that gained; had the two crystals been their only source, with pure elements left over, the same cells would give about 0.7 J/m², or less if those elements reacted in turn", "at hole barriers under 0.13 eV the Fermi level is inside r²SCAN's own valence band, whose holes may hold the barrier up", "in 1 of its 2 cells the two crystals have mixed, so the interface isn't abrupt: the barrier there is that of the mixed layer found, and not of the contact's own crystal and face, and the interface energy includes the heat of that reaction, as far as this thin cell and short search let it go"]}, "run_times": ["structure search with the learned potential PET-MAD, 4 runs (92 to 208 atoms): 699 to 1,569 s each on 16 vCPUs (AMD EPYC).", "r²SCAN relaxation in our DFT code, 2 runs (92 to 208 atoms): 51 to 530 s each on 16 vCPUs (AMD EPYC).", "r²SCAN single point in our DFT code (92 atoms): 300 s on 16 vCPUs (Intel Xeon).", "r²SCAN single point in our DFT code (208 atoms): 144 s on 60 vCPUs (AMD EPYC)."]}